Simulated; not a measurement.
{"formula": "NaIn3S5", "space_group": "Pbam", "property": "spin–orbit splittings at the band edges", "method": {"name": "r²SCAN with spin–orbit coupling", "program": "dft", "known_error": "In our tests on 11 semiconductors with no atom heavier than tellurium, r²SCAN's split-off energies were typically 5% under the measured ones (in Carrier and Wei, arXiv:cond-mat/0403409), while its gaps are usually too narrow, and its spin splittings have had only one test against measurement (Sakano et al., arXiv:1205.3005)."}, "notes": ["The bands, and so the gap, were made self-consistent with spin–orbit coupling, with no atom moved.", "The crystal has an inversion, which with time reversal keeps every level twofold, so no band's spins are split.", "Coordinates of k are in the reciprocal axes of the conventional cell.", "The remaining notes are on the crystal's structure and ground state.", "The gap in r²SCAN is typically 20 to 30% too narrow, by our tests."], "caution": "The crystal's structure or ground state is in some doubt; see the notes after the results.", "structure": {"cell": {"a": 12.534, "b": 16.222, "c": 3.813}, "sites": [["Na", "4g", 0.2468, 0.1283, 0], ["In", "2a", 0, 0, 0], ["In", "2d", 0, 0.5, 0.5], ["In", "4g", 0.0361, 0.3012, 0], ["In", "4h", 0.2106, 0.8788, 0.5], ["S", "4g", 0.0776, 0.8425, 0], ["S", "4g", 0.1364, 0.444, 0], ["S", "4h", 0.0854, 0.6407, 0.5], ["S", "4h", 0.1386, 0.0257, 0.5], ["S", "4h", 0.1672, 0.2541, 0.5]], "relaxed_in": "r²SCAN", "starting_structure": "a calculated one from the Materials Project"}, "values": {"r²SCAN_gap_without_the_coupling_eV": 1.77, "r²SCAN_gap_with_the_coupling_eV": 1.77, "valence_top_at": "near k = (0, 0.36, 0.18)", "conduction_bottom_at": "Γ", "valence_spin_splitting_meV": 0, "valence_spin_splitting_coefficient_α_eV_Å": 0, "conduction_spin_splitting_meV": 0, "conduction_spin_splitting_coefficient_α_eV_Å": 0}, "ground_state": {"method": "r²SCAN", "program": "dft", "energy_above_hull_meV_per_atom": 3, "magnetic_order": "none"}, "notes_on_the_results": {"notes": ["Without the coupling, neither edge is a threefold level that lies clear of the other bands, so no split-off energy is given.", "The remaining notes are on the crystal's structure and ground state.", "Learned potentials relaxed some other structures of this formula and put them higher, and DFT didn't calculate them, so one may still be lower."]}, "run_times": {"this_property": ["r²SCAN+SOC single point with band energies (36 atoms, 12 k-points, with a search for the band edges over many further k-points): 54 s on 16 vCPUs (AMD EPYC)."]}}